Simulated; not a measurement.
{"series": "Al on the As site of In₀.₅Al₀.₅As in a stack of In₀.₅Al₀.₅As on In₀.₅Ga₀.₅As(001), by its depth at interface 1, the (001) interface of In₀.₅Ga₀.₅As under In₀.₅Al₀.₅As", "what_changes": "its depth, and with it the local bonds and strain, and the potential of any built-in field, which in a glass is an accident of this small cell", "about": "These values are gathered from the members' own records, and the series may have further members that aren't given here. A pair of members is compared in the methods that have both. The methods disagree on it if two put it in opposite orders, each by more than any stated margin, and it's otherwise too close to tell if one is within that margin. Signs are counted likewise. A percentage is null where the mean size is within the margin. Agreement between methods doesn't show that they're right.", "quantities": [{"quantity": "the level +2/+1, in eV over the valence edge of In₀.₅Ga₀.₅As", "methods_and_checks": ["Plane-wave PAW DFT, with waves that fade out about a cutoff of 510 eV and end at 561, the one k-point (¼, ¼, ¼) and 0.01 eV of Gaussian smearing. The meta-GGA r²SCAN and the screened hybrid HSE06 each relaxed all the atoms, at a fixed lattice. Each cell is a periodic stack of 200 to 350 atoms or so, and a charge's images are corrected for in a model of layered dielectrics. Each charge has the lowest form that a search found near that site with the charge kept at the defect. Where a level lies outside the stack's gap, one of its charges is only metastable, and may lie several eV over a form that gives its carrier to the bands. A layer's band edges are calculated apart, in the same functional on a k-mesh, and lined up by the potential at its inner atoms. They are the bulk material's, and lack a thin layer's confinement, though a monolayer's are those of the lone sheet. A crystal's have r²SCAN's shift from spin–orbit coupling, which nothing else has, and a glass's lie in the tails of its bands. Against 10 measured levels of dangling bonds at Si and SiC under SiO₂, HSE06 was 0.58 eV off on average (28% of the gap). That failed our check, as it did no better between like cases than predicting no change. On Si its +1/0 levels were on average 0.31 eV too low (28%), and its 0/−1 levels 0.13 eV too high (12%). On SiC those of a C adatom over a second-layer C, which may not be the measured centre, were 2.01 eV too high (62%). Against 46 measured levels of main-group defects in bulk crystals, placed in the middle of such stacks' channels, HSE06 gave a value for 43, and was 0.13 eV off on average (7% of the gap). That missed our marks, but beat predicting no change between like cases. Against 24 measured levels of transition metals placed likewise, HSE06 was 0.18 eV off on average (13% of the gap). That passed our check. Against 7 measured valence offsets of heterojunctions, HSE06 was 0.12 eV off on average (23% of their size). That missed our marks, but beat predicting no change between like cases. HSE06's isotropic hyperfine couplings were a median of 22% from 9 measured ones. That missed our marks, but beat predicting no change between like cases."], "members": [{"member": "2.2 Å into the In₀.₅Al₀.₅As from interface 1, the (001) interface of In₀.₅Ga₀.₅As under In₀.₅Al₀.₅As (at As117, which was bonded to two Al and two In)", "HSE06": -0.33, "HISS": -0.3, "TASK": -0.48}, {"member": "5.1 Å into the In₀.₅Al₀.₅As from interface 1, the (001) interface of In₀.₅Ga₀.₅As under In₀.₅Al₀.₅As (at As129, which was bonded to two Al and two In)", "HSE06": -0.33, "HISS": -0.31, "TASK": -0.44}, {"member": "8.1 Å into the In₀.₅Al₀.₅As from interface 1, the (001) interface of In₀.₅Ga₀.₅As under In₀.₅Al₀.₅As (at As149, which was bonded to two Al and two In)", "HSE06": -0.35, "HISS": -0.32, "TASK": -0.48}], "agreement": {"margin": 0.05, "HISS against HSE06": {"on_each_member's_sign": {"agree": 3, "disagree": 0}, "on_each_pair's_order": {"agree": 0, "disagree": 0, "too_close_to_tell": 3}, "mean_difference": 0.0267, "mean_absolute_difference_as_percent_of_the_mean_size": 7.9, "mean_absolute_difference_in_changes_between_members_as_percent_of_their_mean_size": null}, "TASK against HSE06": {"on_each_member's_sign": {"agree": 3, "disagree": 0}, "on_each_pair's_order": {"agree": 0, "disagree": 0, "too_close_to_tell": 3}, "mean_difference": -0.13, "mean_absolute_difference_as_percent_of_the_mean_size": 38.6, "mean_absolute_difference_in_changes_between_members_as_percent_of_their_mean_size": null}}}, {"quantity": "the level +1/0, in eV over the valence edge of In₀.₅Ga₀.₅As", "methods_and_checks": ["Plane-wave PAW DFT, with waves that fade out about a cutoff of 510 eV and end at 561, the one k-point (¼, ¼, ¼) and 0.01 eV of Gaussian smearing. The meta-GGA r²SCAN and the screened hybrid HSE06 each relaxed all the atoms, at a fixed lattice. Each cell is a periodic stack of 200 to 350 atoms or so, and a charge's images are corrected for in a model of layered dielectrics. Each charge has the lowest form that a search found near that site with the charge kept at the defect. Where a level lies outside the stack's gap, one of its charges is only metastable, and may lie several eV over a form that gives its carrier to the bands. A layer's band edges are calculated apart, in the same functional on a k-mesh, and lined up by the potential at its inner atoms. They are the bulk material's, and lack a thin layer's confinement, though a monolayer's are those of the lone sheet. A crystal's have r²SCAN's shift from spin–orbit coupling, which nothing else has, and a glass's lie in the tails of its bands. Against 10 measured levels of dangling bonds at Si and SiC under SiO₂, HSE06 was 0.58 eV off on average (28% of the gap). That failed our check, as it did no better between like cases than predicting no change. On Si its +1/0 levels were on average 0.31 eV too low (28%), and its 0/−1 levels 0.13 eV too high (12%). On SiC those of a C adatom over a second-layer C, which may not be the measured centre, were 2.01 eV too high (62%). Against 46 measured levels of main-group defects in bulk crystals, placed in the middle of such stacks' channels, HSE06 gave a value for 43, and was 0.13 eV off on average (7% of the gap). That missed our marks, but beat predicting no change between like cases. Against 24 measured levels of transition metals placed likewise, HSE06 was 0.18 eV off on average (13% of the gap). That passed our check. Against 7 measured valence offsets of heterojunctions, HSE06 was 0.12 eV off on average (23% of their size). That missed our marks, but beat predicting no change between like cases. HSE06's isotropic hyperfine couplings were a median of 22% from 9 measured ones. That missed our marks, but beat predicting no change between like cases."], "members": [{"member": "2.2 Å into the In₀.₅Al₀.₅As from interface 1, the (001) interface of In₀.₅Ga₀.₅As under In₀.₅Al₀.₅As (at As117, which was bonded to two Al and two In)", "HSE06": -0.02, "HISS": 0.1, "TASK": -0.1, "r²SCAN": -0.12}, {"member": "5.1 Å into the In₀.₅Al₀.₅As from interface 1, the (001) interface of In₀.₅Ga₀.₅As under In₀.₅Al₀.₅As (at As129, which was bonded to two Al and two In)", "HSE06": -0.02, "HISS": 0.09, "TASK": -0.11, "r²SCAN": -0.13}, {"member": "8.1 Å into the In₀.₅Al₀.₅As from interface 1, the (001) interface of In₀.₅Ga₀.₅As under In₀.₅Al₀.₅As (at As149, which was bonded to two Al and two In)", "HSE06": -0.03, "HISS": 0.09, "TASK": -0.11, "r²SCAN": -0.14}], "agreement": {"margin": 0.05, "HISS against HSE06": {"on_each_member's_sign": {"agree": 0, "disagree": 0, "too_close_to_tell": 3}, "on_each_pair's_order": {"agree": 0, "disagree": 0, "too_close_to_tell": 3}, "mean_difference": 0.117, "mean_absolute_difference_as_percent_of_the_mean_size": null, "mean_absolute_difference_in_changes_between_members_as_percent_of_their_mean_size": null}, "TASK against HSE06": {"on_each_member's_sign": {"agree": 0, "disagree": 0, "too_close_to_tell": 3}, "on_each_pair's_order": {"agree": 0, "disagree": 0, "too_close_to_tell": 3}, "mean_difference": -0.0833, "mean_absolute_difference_as_percent_of_the_mean_size": null, "mean_absolute_difference_in_changes_between_members_as_percent_of_their_mean_size": null}, "r²SCAN against HSE06": {"on_each_member's_sign": {"agree": 0, "disagree": 0, "too_close_to_tell": 3}, "on_each_pair's_order": {"agree": 0, "disagree": 0, "too_close_to_tell": 3}, "mean_difference": -0.107, "mean_absolute_difference_as_percent_of_the_mean_size": null, "mean_absolute_difference_in_changes_between_members_as_percent_of_their_mean_size": null}}}, {"quantity": "the level 0/−1, in eV over the valence edge of In₀.₅Ga₀.₅As", "methods_and_checks": ["Plane-wave PAW DFT, with waves that fade out about a cutoff of 510 eV and end at 561, the one k-point (¼, ¼, ¼) and 0.01 eV of Gaussian smearing. The meta-GGA r²SCAN and the screened hybrid HSE06 each relaxed all the atoms, at a fixed lattice. Each cell is a periodic stack of 200 to 350 atoms or so, and a charge's images are corrected for in a model of layered dielectrics. Each charge has the lowest form that a search found near that site with the charge kept at the defect. Where a level lies outside the stack's gap, one of its charges is only metastable, and may lie several eV over a form that gives its carrier to the bands. A layer's band edges are calculated apart, in the same functional on a k-mesh, and lined up by the potential at its inner atoms. They are the bulk material's, and lack a thin layer's confinement, though a monolayer's are those of the lone sheet. A crystal's have r²SCAN's shift from spin–orbit coupling, which nothing else has, and a glass's lie in the tails of its bands. Against 10 measured levels of dangling bonds at Si and SiC under SiO₂, HSE06 was 0.58 eV off on average (28% of the gap). That failed our check, as it did no better between like cases than predicting no change. On Si its +1/0 levels were on average 0.31 eV too low (28%), and its 0/−1 levels 0.13 eV too high (12%). On SiC those of a C adatom over a second-layer C, which may not be the measured centre, were 2.01 eV too high (62%). Against 46 measured levels of main-group defects in bulk crystals, placed in the middle of such stacks' channels, HSE06 gave a value for 43, and was 0.13 eV off on average (7% of the gap). That missed our marks, but beat predicting no change between like cases. Against 24 measured levels of transition metals placed likewise, HSE06 was 0.18 eV off on average (13% of the gap). That passed our check. Against 7 measured valence offsets of heterojunctions, HSE06 was 0.12 eV off on average (23% of their size). That missed our marks, but beat predicting no change between like cases. HSE06's isotropic hyperfine couplings were a median of 22% from 9 measured ones. That missed our marks, but beat predicting no change between like cases."], "members": [{"member": "2.2 Å into the In₀.₅Al₀.₅As from interface 1, the (001) interface of In₀.₅Ga₀.₅As under In₀.₅Al₀.₅As (at As117, which was bonded to two Al and two In)", "HSE06": 0.49, "HISS": 0.58, "TASK": 0.35, "r²SCAN": 0.24}, {"member": "5.1 Å into the In₀.₅Al₀.₅As from interface 1, the (001) interface of In₀.₅Ga₀.₅As under In₀.₅Al₀.₅As (at As129, which was bonded to two Al and two In)", "HSE06": 0.49, "HISS": 0.58, "TASK": 0.35, "r²SCAN": 0.24}, {"member": "8.1 Å into the In₀.₅Al₀.₅As from interface 1, the (001) interface of In₀.₅Ga₀.₅As under In₀.₅Al₀.₅As (at As149, which was bonded to two Al and two In)", "HSE06": 0.49, "HISS": 0.58, "TASK": 0.35, "r²SCAN": 0.24}], "agreement": {"margin": 0.05, "HISS against HSE06": {"on_each_member's_sign": {"agree": 3, "disagree": 0}, "on_each_pair's_order": {"agree": 0, "disagree": 0, "too_close_to_tell": 3}, "mean_difference": 0.09, "mean_absolute_difference_as_percent_of_the_mean_size": 18.4, "mean_absolute_difference_in_changes_between_members_as_percent_of_their_mean_size": null}, "TASK against HSE06": {"on_each_member's_sign": {"agree": 3, "disagree": 0}, "on_each_pair's_order": {"agree": 0, "disagree": 0, "too_close_to_tell": 3}, "mean_difference": -0.14, "mean_absolute_difference_as_percent_of_the_mean_size": 28.6, "mean_absolute_difference_in_changes_between_members_as_percent_of_their_mean_size": null}, "r²SCAN against HSE06": {"on_each_member's_sign": {"agree": 3, "disagree": 0}, "on_each_pair's_order": {"agree": 0, "disagree": 0, "too_close_to_tell": 3}, "mean_difference": -0.25, "mean_absolute_difference_as_percent_of_the_mean_size": 51.0, "mean_absolute_difference_in_changes_between_members_as_percent_of_their_mean_size": null}}}, {"quantity": "the level −1/−2, in eV over the valence edge of In₀.₅Ga₀.₅As", "methods_and_checks": ["Plane-wave PAW DFT, with waves that fade out about a cutoff of 510 eV and end at 561, the one k-point (¼, ¼, ¼) and 0.01 eV of Gaussian smearing. The meta-GGA r²SCAN and the screened hybrid HSE06 each relaxed all the atoms, at a fixed lattice. Each cell is a periodic stack of 200 to 350 atoms or so, and a charge's images are corrected for in a model of layered dielectrics. Each charge has the lowest form that a search found near that site with the charge kept at the defect. Where a level lies outside the stack's gap, one of its charges is only metastable, and may lie several eV over a form that gives its carrier to the bands. A layer's band edges are calculated apart, in the same functional on a k-mesh, and lined up by the potential at its inner atoms. They are the bulk material's, and lack a thin layer's confinement, though a monolayer's are those of the lone sheet. A crystal's have r²SCAN's shift from spin–orbit coupling, which nothing else has, and a glass's lie in the tails of its bands. Against 10 measured levels of dangling bonds at Si and SiC under SiO₂, HSE06 was 0.58 eV off on average (28% of the gap). That failed our check, as it did no better between like cases than predicting no change. On Si its +1/0 levels were on average 0.31 eV too low (28%), and its 0/−1 levels 0.13 eV too high (12%). On SiC those of a C adatom over a second-layer C, which may not be the measured centre, were 2.01 eV too high (62%). Against 46 measured levels of main-group defects in bulk crystals, placed in the middle of such stacks' channels, HSE06 gave a value for 43, and was 0.13 eV off on average (7% of the gap). That missed our marks, but beat predicting no change between like cases. Against 24 measured levels of transition metals placed likewise, HSE06 was 0.18 eV off on average (13% of the gap). That passed our check. Against 7 measured valence offsets of heterojunctions, HSE06 was 0.12 eV off on average (23% of their size). That missed our marks, but beat predicting no change between like cases. HSE06's isotropic hyperfine couplings were a median of 22% from 9 measured ones. That missed our marks, but beat predicting no change between like cases."], "members": [{"member": "2.2 Å into the In₀.₅Al₀.₅As from interface 1, the (001) interface of In₀.₅Ga₀.₅As under In₀.₅Al₀.₅As (at As117, which was bonded to two Al and two In)", "HSE06": 0.84, "HISS": 1.02, "TASK": 0.79, "r²SCAN": 0.64}, {"member": "5.1 Å into the In₀.₅Al₀.₅As from interface 1, the (001) interface of In₀.₅Ga₀.₅As under In₀.₅Al₀.₅As (at As129, which was bonded to two Al and two In)", "HSE06": 0.85, "HISS": 1.03, "TASK": 0.8, "r²SCAN": 0.66}, {"member": "8.1 Å into the In₀.₅Al₀.₅As from interface 1, the (001) interface of In₀.₅Ga₀.₅As under In₀.₅Al₀.₅As (at As149, which was bonded to two Al and two In)", "HSE06": 0.86, "HISS": 1.03, "TASK": 0.8, "r²SCAN": 0.66}], "agreement": {"margin": 0.05, "HISS against HSE06": {"on_each_member's_sign": {"agree": 3, "disagree": 0}, "on_each_pair's_order": {"agree": 0, "disagree": 0, "too_close_to_tell": 3}, "mean_difference": 0.177, "mean_absolute_difference_as_percent_of_the_mean_size": 20.8, "mean_absolute_difference_in_changes_between_members_as_percent_of_their_mean_size": null}, "TASK against HSE06": {"on_each_member's_sign": {"agree": 3, "disagree": 0}, "on_each_pair's_order": {"agree": 0, "disagree": 0, "too_close_to_tell": 3}, "mean_difference": -0.0533, "mean_absolute_difference_as_percent_of_the_mean_size": 6.3, "mean_absolute_difference_in_changes_between_members_as_percent_of_their_mean_size": null}, "r²SCAN against HSE06": {"on_each_member's_sign": {"agree": 3, "disagree": 0}, "on_each_pair's_order": {"agree": 0, "disagree": 0, "too_close_to_tell": 3}, "mean_difference": -0.197, "mean_absolute_difference_as_percent_of_the_mean_size": 23.1, "mean_absolute_difference_in_changes_between_members_as_percent_of_their_mean_size": null}}}, {"quantity": "the formation energy of charge +2, in eV, with atoms exchanged with their elements and the Fermi level at the valence edge of In₀.₅Ga₀.₅As", "methods_and_checks": ["Plane-wave PAW DFT, with waves that fade out about a cutoff of 510 eV and end at 561, the one k-point (¼, ¼, ¼) and 0.01 eV of Gaussian smearing. The meta-GGA r²SCAN and the screened hybrid HSE06 each relaxed all the atoms, at a fixed lattice. Each cell is a periodic stack of 200 to 350 atoms or so, and a charge's images are corrected for in a model of layered dielectrics. Each charge has the lowest form that a search found near that site with the charge kept at the defect. Where a level lies outside the stack's gap, one of its charges is only metastable, and may lie several eV over a form that gives its carrier to the bands. A layer's band edges are calculated apart, in the same functional on a k-mesh, and lined up by the potential at its inner atoms. They are the bulk material's, and lack a thin layer's confinement, though a monolayer's are those of the lone sheet. A crystal's have r²SCAN's shift from spin–orbit coupling, which nothing else has, and a glass's lie in the tails of its bands. Against 10 measured levels of dangling bonds at Si and SiC under SiO₂, HSE06 was 0.58 eV off on average (28% of the gap). That failed our check, as it did no better between like cases than predicting no change. On Si its +1/0 levels were on average 0.31 eV too low (28%), and its 0/−1 levels 0.13 eV too high (12%). On SiC those of a C adatom over a second-layer C, which may not be the measured centre, were 2.01 eV too high (62%). Against 46 measured levels of main-group defects in bulk crystals, placed in the middle of such stacks' channels, HSE06 gave a value for 43, and was 0.13 eV off on average (7% of the gap). That missed our marks, but beat predicting no change between like cases. Against 24 measured levels of transition metals placed likewise, HSE06 was 0.18 eV off on average (13% of the gap). That passed our check. Against 7 measured valence offsets of heterojunctions, HSE06 was 0.12 eV off on average (23% of their size). That missed our marks, but beat predicting no change between like cases. HSE06's isotropic hyperfine couplings were a median of 22% from 9 measured ones. That missed our marks, but beat predicting no change between like cases."], "members": [{"member": "2.2 Å into the In₀.₅Al₀.₅As from interface 1, the (001) interface of In₀.₅Ga₀.₅As under In₀.₅Al₀.₅As (at As117, which was bonded to two Al and two In)", "HSE06": 3.62, "HISS": 3.77}, {"member": "5.1 Å into the In₀.₅Al₀.₅As from interface 1, the (001) interface of In₀.₅Ga₀.₅As under In₀.₅Al₀.₅As (at As129, which was bonded to two Al and two In)", "HSE06": 3.64, "HISS": 3.79}, {"member": "8.1 Å into the In₀.₅Al₀.₅As from interface 1, the (001) interface of In₀.₅Ga₀.₅As under In₀.₅Al₀.₅As (at As149, which was bonded to two Al and two In)", "HSE06": 3.67, "HISS": 3.81}], "agreement": {"margin": 0.05, "HISS against HSE06": {"on_each_member's_sign": {"agree": 3, "disagree": 0}, "on_each_pair's_order": {"agree": 0, "disagree": 0, "too_close_to_tell": 3}, "mean_difference": 0.147, "mean_absolute_difference_as_percent_of_the_mean_size": 4.0, "mean_absolute_difference_in_changes_between_members_as_percent_of_their_mean_size": null}}}, {"quantity": "the formation energy of charge +1, in eV, with atoms exchanged with their elements and the Fermi level at the valence edge of In₀.₅Ga₀.₅As", "methods_and_checks": ["Plane-wave PAW DFT, with waves that fade out about a cutoff of 510 eV and end at 561, the one k-point (¼, ¼, ¼) and 0.01 eV of Gaussian smearing. The meta-GGA r²SCAN and the screened hybrid HSE06 each relaxed all the atoms, at a fixed lattice. Each cell is a periodic stack of 200 to 350 atoms or so, and a charge's images are corrected for in a model of layered dielectrics. Each charge has the lowest form that a search found near that site with the charge kept at the defect. Where a level lies outside the stack's gap, one of its charges is only metastable, and may lie several eV over a form that gives its carrier to the bands. A layer's band edges are calculated apart, in the same functional on a k-mesh, and lined up by the potential at its inner atoms. They are the bulk material's, and lack a thin layer's confinement, though a monolayer's are those of the lone sheet. A crystal's have r²SCAN's shift from spin–orbit coupling, which nothing else has, and a glass's lie in the tails of its bands. Against 10 measured levels of dangling bonds at Si and SiC under SiO₂, HSE06 was 0.58 eV off on average (28% of the gap). That failed our check, as it did no better between like cases than predicting no change. On Si its +1/0 levels were on average 0.31 eV too low (28%), and its 0/−1 levels 0.13 eV too high (12%). On SiC those of a C adatom over a second-layer C, which may not be the measured centre, were 2.01 eV too high (62%). Against 46 measured levels of main-group defects in bulk crystals, placed in the middle of such stacks' channels, HSE06 gave a value for 43, and was 0.13 eV off on average (7% of the gap). That missed our marks, but beat predicting no change between like cases. Against 24 measured levels of transition metals placed likewise, HSE06 was 0.18 eV off on average (13% of the gap). That passed our check. Against 7 measured valence offsets of heterojunctions, HSE06 was 0.12 eV off on average (23% of their size). That missed our marks, but beat predicting no change between like cases. HSE06's isotropic hyperfine couplings were a median of 22% from 9 measured ones. That missed our marks, but beat predicting no change between like cases."], "members": [{"member": "2.2 Å into the In₀.₅Al₀.₅As from interface 1, the (001) interface of In₀.₅Ga₀.₅As under In₀.₅Al₀.₅As (at As117, which was bonded to two Al and two In)", "HSE06": 3.29, "HISS": 3.47, "r²SCAN": 3.4}, {"member": "5.1 Å into the In₀.₅Al₀.₅As from interface 1, the (001) interface of In₀.₅Ga₀.₅As under In₀.₅Al₀.₅As (at As129, which was bonded to two Al and two In)", "HSE06": 3.31, "HISS": 3.48, "r²SCAN": 3.43}, {"member": "8.1 Å into the In₀.₅Al₀.₅As from interface 1, the (001) interface of In₀.₅Ga₀.₅As under In₀.₅Al₀.₅As (at As149, which was bonded to two Al and two In)", "HSE06": 3.32, "HISS": 3.49, "r²SCAN": 3.44}], "agreement": {"margin": 0.05, "all methods": {"on_each_member's_sign": {"agree": 3, "disagree": 0}, "on_each_pair's_order": {"agree": 0, "disagree": 0, "too_close_to_tell": 3}}, "HISS against HSE06": {"on_each_member's_sign": {"agree": 3, "disagree": 0}, "on_each_pair's_order": {"agree": 0, "disagree": 0, "too_close_to_tell": 3}, "mean_difference": 0.173, "mean_absolute_difference_as_percent_of_the_mean_size": 5.2, "mean_absolute_difference_in_changes_between_members_as_percent_of_their_mean_size": null}, "r²SCAN against HSE06": {"on_each_member's_sign": {"agree": 3, "disagree": 0}, "on_each_pair's_order": {"agree": 0, "disagree": 0, "too_close_to_tell": 3}, "mean_difference": 0.117, "mean_absolute_difference_as_percent_of_the_mean_size": 3.5, "mean_absolute_difference_in_changes_between_members_as_percent_of_their_mean_size": null}}}, {"quantity": "the formation energy of charge 0, in eV, with atoms exchanged with their elements", "methods_and_checks": ["Plane-wave PAW DFT, with waves that fade out about a cutoff of 510 eV and end at 561, the one k-point (¼, ¼, ¼) and 0.01 eV of Gaussian smearing. The meta-GGA r²SCAN and the screened hybrid HSE06 each relaxed all the atoms, at a fixed lattice. Each cell is a periodic stack of 200 to 350 atoms or so, and a charge's images are corrected for in a model of layered dielectrics. Each charge has the lowest form that a search found near that site with the charge kept at the defect. Where a level lies outside the stack's gap, one of its charges is only metastable, and may lie several eV over a form that gives its carrier to the bands. A layer's band edges are calculated apart, in the same functional on a k-mesh, and lined up by the potential at its inner atoms. They are the bulk material's, and lack a thin layer's confinement, though a monolayer's are those of the lone sheet. A crystal's have r²SCAN's shift from spin–orbit coupling, which nothing else has, and a glass's lie in the tails of its bands. Against 10 measured levels of dangling bonds at Si and SiC under SiO₂, HSE06 was 0.58 eV off on average (28% of the gap). That failed our check, as it did no better between like cases than predicting no change. On Si its +1/0 levels were on average 0.31 eV too low (28%), and its 0/−1 levels 0.13 eV too high (12%). On SiC those of a C adatom over a second-layer C, which may not be the measured centre, were 2.01 eV too high (62%). Against 46 measured levels of main-group defects in bulk crystals, placed in the middle of such stacks' channels, HSE06 gave a value for 43, and was 0.13 eV off on average (7% of the gap). That missed our marks, but beat predicting no change between like cases. Against 24 measured levels of transition metals placed likewise, HSE06 was 0.18 eV off on average (13% of the gap). That passed our check. Against 7 measured valence offsets of heterojunctions, HSE06 was 0.12 eV off on average (23% of their size). That missed our marks, but beat predicting no change between like cases. HSE06's isotropic hyperfine couplings were a median of 22% from 9 measured ones. That missed our marks, but beat predicting no change between like cases."], "members": [{"member": "2.2 Å into the In₀.₅Al₀.₅As from interface 1, the (001) interface of In₀.₅Ga₀.₅As under In₀.₅Al₀.₅As (at As117, which was bonded to two Al and two In)", "HSE06": 3.27, "HISS": 3.56, "r²SCAN": 3.28}, {"member": "5.1 Å into the In₀.₅Al₀.₅As from interface 1, the (001) interface of In₀.₅Ga₀.₅As under In₀.₅Al₀.₅As (at As129, which was bonded to two Al and two In)", "HSE06": 3.28, "HISS": 3.58, "r²SCAN": 3.3}, {"member": "8.1 Å into the In₀.₅Al₀.₅As from interface 1, the (001) interface of In₀.₅Ga₀.₅As under In₀.₅Al₀.₅As (at As149, which was bonded to two Al and two In)", "HSE06": 3.29, "HISS": 3.58, "r²SCAN": 3.31}], "agreement": {"margin": 0.05, "all methods": {"on_each_member's_sign": {"agree": 3, "disagree": 0}, "on_each_pair's_order": {"agree": 0, "disagree": 0, "too_close_to_tell": 3}}, "HISS against HSE06": {"on_each_member's_sign": {"agree": 3, "disagree": 0}, "on_each_pair's_order": {"agree": 0, "disagree": 0, "too_close_to_tell": 3}, "mean_difference": 0.293, "mean_absolute_difference_as_percent_of_the_mean_size": 8.9, "mean_absolute_difference_in_changes_between_members_as_percent_of_their_mean_size": null}, "r²SCAN against HSE06": {"on_each_member's_sign": {"agree": 3, "disagree": 0}, "on_each_pair's_order": {"agree": 0, "disagree": 0, "too_close_to_tell": 3}, "mean_difference": 0.0167, "mean_absolute_difference_as_percent_of_the_mean_size": 0.5, "mean_absolute_difference_in_changes_between_members_as_percent_of_their_mean_size": null}}}, {"quantity": "the formation energy of charge −1, in eV, with atoms exchanged with their elements and the Fermi level at the valence edge of In₀.₅Ga₀.₅As", "methods_and_checks": ["Plane-wave PAW DFT, with waves that fade out about a cutoff of 510 eV and end at 561, the one k-point (¼, ¼, ¼) and 0.01 eV of Gaussian smearing. The meta-GGA r²SCAN and the screened hybrid HSE06 each relaxed all the atoms, at a fixed lattice. Each cell is a periodic stack of 200 to 350 atoms or so, and a charge's images are corrected for in a model of layered dielectrics. Each charge has the lowest form that a search found near that site with the charge kept at the defect. Where a level lies outside the stack's gap, one of its charges is only metastable, and may lie several eV over a form that gives its carrier to the bands. A layer's band edges are calculated apart, in the same functional on a k-mesh, and lined up by the potential at its inner atoms. They are the bulk material's, and lack a thin layer's confinement, though a monolayer's are those of the lone sheet. A crystal's have r²SCAN's shift from spin–orbit coupling, which nothing else has, and a glass's lie in the tails of its bands. Against 10 measured levels of dangling bonds at Si and SiC under SiO₂, HSE06 was 0.58 eV off on average (28% of the gap). That failed our check, as it did no better between like cases than predicting no change. On Si its +1/0 levels were on average 0.31 eV too low (28%), and its 0/−1 levels 0.13 eV too high (12%). On SiC those of a C adatom over a second-layer C, which may not be the measured centre, were 2.01 eV too high (62%). Against 46 measured levels of main-group defects in bulk crystals, placed in the middle of such stacks' channels, HSE06 gave a value for 43, and was 0.13 eV off on average (7% of the gap). That missed our marks, but beat predicting no change between like cases. Against 24 measured levels of transition metals placed likewise, HSE06 was 0.18 eV off on average (13% of the gap). That passed our check. Against 7 measured valence offsets of heterojunctions, HSE06 was 0.12 eV off on average (23% of their size). That missed our marks, but beat predicting no change between like cases. HSE06's isotropic hyperfine couplings were a median of 22% from 9 measured ones. That missed our marks, but beat predicting no change between like cases."], "members": [{"member": "2.2 Å into the In₀.₅Al₀.₅As from interface 1, the (001) interface of In₀.₅Ga₀.₅As under In₀.₅Al₀.₅As (at As117, which was bonded to two Al and two In)", "HSE06": 3.76, "HISS": 4.14, "r²SCAN": 3.52}, {"member": "5.1 Å into the In₀.₅Al₀.₅As from interface 1, the (001) interface of In₀.₅Ga₀.₅As under In₀.₅Al₀.₅As (at As129, which was bonded to two Al and two In)", "HSE06": 3.77, "HISS": 4.16, "r²SCAN": 3.54}, {"member": "8.1 Å into the In₀.₅Al₀.₅As from interface 1, the (001) interface of In₀.₅Ga₀.₅As under In₀.₅Al₀.₅As (at As149, which was bonded to two Al and two In)", "HSE06": 3.78, "HISS": 4.16, "r²SCAN": 3.55}], "agreement": {"margin": 0.05, "all methods": {"on_each_member's_sign": {"agree": 3, "disagree": 0}, "on_each_pair's_order": {"agree": 0, "disagree": 0, "too_close_to_tell": 3}}, "HISS against HSE06": {"on_each_member's_sign": {"agree": 3, "disagree": 0}, "on_each_pair's_order": {"agree": 0, "disagree": 0, "too_close_to_tell": 3}, "mean_difference": 0.383, "mean_absolute_difference_as_percent_of_the_mean_size": 10.2, "mean_absolute_difference_in_changes_between_members_as_percent_of_their_mean_size": null}, "r²SCAN against HSE06": {"on_each_member's_sign": {"agree": 3, "disagree": 0}, "on_each_pair's_order": {"agree": 0, "disagree": 0, "too_close_to_tell": 3}, "mean_difference": -0.233, "mean_absolute_difference_as_percent_of_the_mean_size": 6.2, "mean_absolute_difference_in_changes_between_members_as_percent_of_their_mean_size": null}}}, {"quantity": "the formation energy of charge −2, in eV, with atoms exchanged with their elements and the Fermi level at the valence edge of In₀.₅Ga₀.₅As", "methods_and_checks": ["Plane-wave PAW DFT, with waves that fade out about a cutoff of 510 eV and end at 561, the one k-point (¼, ¼, ¼) and 0.01 eV of Gaussian smearing. The meta-GGA r²SCAN and the screened hybrid HSE06 each relaxed all the atoms, at a fixed lattice. Each cell is a periodic stack of 200 to 350 atoms or so, and a charge's images are corrected for in a model of layered dielectrics. Each charge has the lowest form that a search found near that site with the charge kept at the defect. Where a level lies outside the stack's gap, one of its charges is only metastable, and may lie several eV over a form that gives its carrier to the bands. A layer's band edges are calculated apart, in the same functional on a k-mesh, and lined up by the potential at its inner atoms. They are the bulk material's, and lack a thin layer's confinement, though a monolayer's are those of the lone sheet. A crystal's have r²SCAN's shift from spin–orbit coupling, which nothing else has, and a glass's lie in the tails of its bands. Against 10 measured levels of dangling bonds at Si and SiC under SiO₂, HSE06 was 0.58 eV off on average (28% of the gap). That failed our check, as it did no better between like cases than predicting no change. On Si its +1/0 levels were on average 0.31 eV too low (28%), and its 0/−1 levels 0.13 eV too high (12%). On SiC those of a C adatom over a second-layer C, which may not be the measured centre, were 2.01 eV too high (62%). Against 46 measured levels of main-group defects in bulk crystals, placed in the middle of such stacks' channels, HSE06 gave a value for 43, and was 0.13 eV off on average (7% of the gap). That missed our marks, but beat predicting no change between like cases. Against 24 measured levels of transition metals placed likewise, HSE06 was 0.18 eV off on average (13% of the gap). That passed our check. Against 7 measured valence offsets of heterojunctions, HSE06 was 0.12 eV off on average (23% of their size). That missed our marks, but beat predicting no change between like cases. HSE06's isotropic hyperfine couplings were a median of 22% from 9 measured ones. That missed our marks, but beat predicting no change between like cases."], "members": [{"member": "2.2 Å into the In₀.₅Al₀.₅As from interface 1, the (001) interface of In₀.₅Ga₀.₅As under In₀.₅Al₀.₅As (at As117, which was bonded to two Al and two In)", "HSE06": 4.6, "HISS": 5.16, "r²SCAN": 4.16}, {"member": "5.1 Å into the In₀.₅Al₀.₅As from interface 1, the (001) interface of In₀.₅Ga₀.₅As under In₀.₅Al₀.₅As (at As129, which was bonded to two Al and two In)", "HSE06": 4.63, "HISS": 5.19, "r²SCAN": 4.2}, {"member": "8.1 Å into the In₀.₅Al₀.₅As from interface 1, the (001) interface of In₀.₅Ga₀.₅As under In₀.₅Al₀.₅As (at As149, which was bonded to two Al and two In)", "HSE06": 4.63, "HISS": 5.19, "r²SCAN": 4.2}], "agreement": {"margin": 0.05, "all methods": {"on_each_member's_sign": {"agree": 3, "disagree": 0}, "on_each_pair's_order": {"agree": 0, "disagree": 0, "too_close_to_tell": 3}}, "HISS against HSE06": {"on_each_member's_sign": {"agree": 3, "disagree": 0}, "on_each_pair's_order": {"agree": 0, "disagree": 0, "too_close_to_tell": 3}, "mean_difference": 0.56, "mean_absolute_difference_as_percent_of_the_mean_size": 12.1, "mean_absolute_difference_in_changes_between_members_as_percent_of_their_mean_size": null}, "r²SCAN against HSE06": {"on_each_member's_sign": {"agree": 3, "disagree": 0}, "on_each_pair's_order": {"agree": 0, "disagree": 0, "too_close_to_tell": 3}, "mean_difference": -0.433, "mean_absolute_difference_as_percent_of_the_mean_size": 9.4, "mean_absolute_difference_in_changes_between_members_as_percent_of_their_mean_size": null}}}]}